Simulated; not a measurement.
{"formula": "AlTi3N2", "space_group": "P6_3/mmc", "property": "surface energy and work function", "of": {"face": "(0 0 0 1)", "terminations": ["Ti, with N at 1.15 Å beneath it as cut", "Al, with Ti at 2.23 Å beneath it as cut"]}, "method": {"name": "r²SCAN on a slab", "program": "dft", "known_error": "In our r²SCAN tests, work functions were 0.2 eV too low on average and up to 0.7 (37 faces of 16 crystals), and five elements' mean surface energies within 21% of measurement; compounds' are untested."}, "notes": ["The surface stress is rough: in our test on one face of a metal, it went from 0.8 to 1.9 N/m with the mesh and the thickness.", "The cut breaks 39.0 Al–Ti (2.82 Å) bonds per nm², for the two new faces together.", "The slab's two sides differ, so its energy and stress are their means, and any pair of numbers is in the order of the terminations.", "The slab is bare and stoichiometric. A learned potential (PET-OMat) chose its cut and starting positions, from which r²SCAN relaxed it, with its middle held. A reconstruction may have been missed, and no other thickness was tried."], "structure": {"cell": {"a": 2.981, "c": 18.476}, "sites": [["Al", "2b", 0, 0, 0.25], ["Ti", "2a", 0, 0, 0], ["Ti", "4f", "1/3", "2/3", 0.1294], ["N", "4f", "1/3", "2/3", 0.5673]], "relaxed_in": "r²SCAN", "starting_structure": "a calculated one, made by putting other elements into a structure from the Materials Project or the Crystallography Open Database and relaxing it with the learned potential PET-OMat", "slab": {"atoms": 12, "thickness_A": 18.5, "surface_cell": {"a": 2.98, "b": 2.98, "gamma": 120.0}}}, "values": {"mean_surface_energy_J_per_m2": 2.44, "work_function_eV": [4.81, 4.12], "mean_tensile_surface_stress_averaged_over_directions_N_per_m": 1.2, "outer_atoms_move_out_from_slab_middle_A": [{"Ti": -0.05}, {"Al": -0.01}]}, "ground_state": {"method": "r²SCAN", "program": "dft", "energy_above_hull_meV_per_atom": 15, "magnetic_order": "none"}, "run_times": {"this_property": ["The learned potential PET-OMat, first guess at the structure, which DFT may not use (12 atoms): 7 s on 4 vCPUs (AMD EPYC).", "The learned potential PET-OMat, screening and relaxations of candidate slabs, 4 runs: from 20 s (at most 112 atoms, 1 face) to 3.1 min (at most 112 atoms, 13 faces) on 16 vCPUs, summing to 5.8 min.", "r²SCAN relaxation in a fixed cell (48 atoms, 26 k-points, cell with vacuum, 6 steps): 2.8 min on 4 vCPUs (Intel Xeon 6975P-C).", "r²SCAN single point, 3 runs: from 64 s (12 atoms, 1,482 k-points) to 97 s (48 atoms, 57 k-points, cell with vacuum) on 4 vCPUs, summing to 3.8 min.", "r²SCAN relaxation in a fixed cell, 2 runs (cell with vacuum, 5 steps): 10 s (12 atoms, 169 k-points) and 99 s (48 atoms, 26 k-points) on 16 vCPUs (Intel Xeon).", "r²SCAN single point, 2 runs (12 atoms): 27 s (1,444 k-points) and 31 s (361 k-points, cell with vacuum) on 4 vCPUs (Intel Xeon).", "r²SCAN single point (48 atoms, 57 k-points, cell with vacuum): 2.2 min on 16 vCPUs (Intel Xeon).", "Together these used 3.1 vCPU-hours.", "These runs were for 3 cuts of its faces together."]}}